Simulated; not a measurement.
{"formula": "Rb2AgAuCl6", "space_group": "I4/mmm", "property": "band gap", "method": {"name": "HSE06, without phonons or spin–orbit coupling, but for the values that name the coupling", "program": "dft", "known_error": "In our one test on a compound with trivalent Cu, Ag or Au, the mixed-valent AgO, HSE06's gap was a few tenths of an eV narrower than the measured one, though it often overstates other metals' gaps between d levels."}, "notes": ["HSE06's band edges were sought on its k-mesh, at points where the ground state's bands lie at or near their edges, and where its own levels pointed to a narrower gap. So a place that symmetry doesn't fix is usually taken from those bands, and is only rough.", "The change that spin–orbit coupling makes to the gap is from HSE06 made self-consistent with it.", "Coordinates of k are in the reciprocal axes of the conventional cell."], "structure": {"cell": {"a": 7.106, "c": 10.839}, "sites": [["Rb", "4d", 0, 0.5, 0.25], ["Ag", "2a", 0, 0, 0], ["Au", "2b", 0, 0, 0.5], ["Cl", "4e", 0, 0, 0.2226], ["Cl", "8h", 0.2669, 0.2669, 0]], "relaxed_in": "r²SCAN+rVV10", "starting_structure": "a calculated one from the Open Quantum Materials Database"}, "values": {"band_gap_eV": 0.83, "gap_type": "indirect", "valence_top_at": "near k = (0.28, 0, 0)", "conduction_bottom_at": "near k = (0.5, 0, 0)", "least_direct_gap_eV": 0.98, "least_direct_gap_at": "near k = (0.44, 0, 0)", "band_gap_with_spin_orbit_eV": 0.88, "least_direct_gap_with_spin_orbit_eV": 1.03}, "ground_state": {"method": "r²SCAN+rVV10", "program": "dft", "energy_above_hull_meV_per_atom": 0, "band_gap_eV": 0.33, "band_gap_with_spin_orbit_eV": 0.34, "magnetic_order": "none"}, "notes_on_the_results": {"notes": ["At their nearest, the two edges' k-points lie 0.20 Å⁻¹ apart.", "In hindsight, the test on AgO probably shows no error of HSE06's."]}, "run_times": {"this_property": ["HSE06 single point with band energies, 2 runs (10 atoms): 18 s (16 k-points, bands at 2 k-points) and 28 s (75 k-points, bands at 5 k-points) on 16 vCPUs (Intel Xeon).", "HSE06 single point (10 atoms, 75 k-points): 14 s on 16 vCPUs (AMD EPYC).", "HSE06+SOC single point with band energies (10 atoms, 16 k-points, bands at 2 k-points): 77 s on 16 vCPUs (AMD EPYC).", "Together these used 37 vCPU-minutes."]}}